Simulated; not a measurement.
{"formula": "ZnO", "space_group": "Fm-3m", "property": "infrared spectrum", "method": {"name": "r²SCAN, from the harmonic vibrations at Γ and the Born charges", "program": "dft", "known_error": "In our tests of r²SCAN on 200 measured infrared and Raman lines of 41 crystals, half of the frequencies were within 1.6% and nine in ten within 7%, soft ones worst, but no intensity was compared with a measurement."}, "notes": ["By symmetry, the optical modes are T1u, seen in infrared spectra alone.", "The lines are at their harmonic, transverse frequencies. Stability away from Γ wasn't calculated. Intensities are areas, averaged over directions and for a mole of the formula as it's written. A relative one has the largest as 100. Only the main shares of the kinetic energy are given.", "The remaining notes are on the crystal's structure and ground state.", "A real form can lie above another if it is made at high pressure or temperature. DFT can also misrank two forms, as r²SCAN puts rutile above anatase, and hcp Co above bcc.", "The gap of an oxide of Zn, Cd, In or tetravalent Sn in r²SCAN is often half the real one."], "caution": "The crystal's structure or ground state is in some doubt; see the notes after the results.", "structure": {"cell": {"a": 4.267}, "sites": [["Zn", "4a", 0, 0, 0], ["O", "4b", 0.5, 0.5, 0.5]], "relaxed_in": "r²SCAN", "starting_structure": "a calculated one from the Materials Project"}, "values": {"infrared_active_lines": 1, "strongest_line_cm-1": 240, "its_intensity_km_per_mol": 1310, "total_intensity_km_per_mol": 1310, "highest_polar_longitudinal_frequency_cm-1": 544, "lines": [{"frequency_cm-1": 240, "symmetry": "T1u", "relative_intensity": 100, "raman_active": false, "kinetic_energy": "O 80%, Zn 20%"}]}, "measured": ["Measured on ZnO (wurtzite, P63mc): zone-centre LO phonon 574 cm⁻¹ (A1 (E parallel to c)).", "Measured on ZnO (wurtzite, P63mc): zone-centre LO phonon 583 cm⁻¹ (E1 (E perpendicular to c)).", "Measured on ZnO (phase not stated): zone-centre LO phonon 72 meV, or 581 cm⁻¹ (single crystal, 4.2 K, replica spacing in Li-diffused sample, photoluminescence phonon replicas)."], "ground_state": {"method": "r²SCAN", "program": "dft", "energy_above_hull_meV_per_atom": 103, "magnetic_order": "none"}, "notes_on_the_results": {"notes": ["The Born charges, as means over directions and each element's atoms, are 2.40 for Zn and −2.40 for O. A flat surface's strongest phonon polariton, at which the permittivity is −1, lies at 505 cm⁻¹.", "The remaining notes are on the crystal's structure and ground state.", "The crystal lies 103 meV per atom above another structure of this formula, a measured one (COD 2300450) in space group P6_3mc."]}, "run_times": {"this_property": ["r²SCAN DFPT Γ-point phonons, permittivity and Born charges with their ground state (2 atoms, 432 k-points, 864-point k-mesh for the field's response in a reduced basis): 34 s on 4 vCPUs (AMD EPYC)."]}}